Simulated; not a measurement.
{"formula": "ScAg8", "space_group": "I4/mmm", "property": "electric field gradients and quadrupole couplings", "method": {"name": "r²SCAN", "program": "dft", "known_error": "In our tests on 74 crystals, 83 quadrupole couplings of various elements lay typically 10% from the measured ones, and within 25% four times in five, though small ones can be far off."}, "notes": ["The gradients are for atoms at rest. Vzz is the tensor's principal value of largest size. A coupling is the size of eQVzz/h, for the isotope's tabulated quadrupole moment Q (Stone, IAEA, INDC(NDS)-0833, 2021). A site's number counts its element's sites in the structure's order."], "caution": "Some of these results are doubtful; see the notes after them.", "values": {"sites": {"Sc": {"Vzz_1e21_V_per_m2": -1.8, "asymmetry": 0.0, "Vzz_axis": "along c", "isotope": "45Sc", "quadrupole_coupling_size_MHz": 9.57, "highest_NQR_line_MHz": 2.05}, "Ag1": {"Vzz_1e21_V_per_m2": 2.96, "asymmetry": 0.47}, "Ag2": {"Vzz_1e21_V_per_m2": 4.75, "asymmetry": 0.07}}}, "structure": {"cell": {"a": 8.753, "c": 4.161}, "sites": [["Sc", "2a", 0, 0, 0], ["Ag", "8h", 0.3324, 0.3324, 0], ["Ag", "8i", 0.3341, 0, 0]], "relaxed_in": "r²SCAN", "starting_structure": "a calculated one from the Alexandria database"}, "ground_state": {"method": "r²SCAN", "program": "dft", "energy_above_hull_meV_per_atom": 56, "magnetic_order": "none"}, "notes_on_the_results": {"notes": ["At Ag1 and Ag2, a coarser mesh of k-points may change the gradient by up to a quarter, or by 0.04 × 10²¹ V/m² where it is small.", "The remaining notes are on the crystal's structure and ground state.", "The crystal's relaxation moved far from the starting structure."]}, "run_times": {"this_property": ["r²SCAN single point with electric field gradients (9 atoms, 2,560 k-points): 25 s on 16 vCPUs (Intel Xeon).", "r²SCAN single point with electric field gradients (9 atoms, 1,215 k-points): 37 s on 4 vCPUs (Intel Xeon).", "Together these used 9.1 vCPU-minutes."]}}